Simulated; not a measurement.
{"fragment": "WCl6", "formula": "WCl6", "covered_by": "I*, 6 in the cell, or 4.8 a nm²", "face": "tetragonal WSi₂(112)", "about": "Part of a network of reactions for the thermal atomic layer deposition of WSi2 on itself. The slab was cut from the crystal at rev-vdW-DF2's lattice (a = 3.226, c = 7.858 Å), and is 8.4 Å thick, with its lowest 57% of atoms held and Si outermost. In rev-vdW-DF2 it had the lowest surface energy of 19 endings of 9 low-index faces that aren't polar, each in its smallest cell, at chemical potentials midway between those of the film's equilibria with its two neighbouring solids. In rev-vdW-DF2's tests of this slab with Cl, CO and an adatom, a finer k-mesh than the energies' moved an energy of adsorption by up to 0.005 eV (0.3%), a wider cell (where the site was the same) by 0.04 eV (2.4%), and more held layers by 0.09 eV (5.5%), where the percentages are of those energies' mean size. Its outer atoms shift off their symmetric places, in patterns that lie within 0.02 eV a cell of one another. The film is taken to be this form of the crystal, though it may grow in another, or be amorphous.", "method": "Plane-wave PAW DFT in our DFT code. rev-vdW-DF2 made the structures and vibrations, from starts that learned potentials proposed, and r²SCAN+rVV10, optB88-vdW and RPBE are single points on those structures. optB88-vdW is close kin to rev-vdW-DF2, so their agreement shows little. RPBE has no dispersion, so it binds large fragments too weakly, to the slab and to each other. A star marks what is adsorbed. Energies are electronic, with no zero-point energy unless they say so. PET-MAD ran with D3 dispersion. The slab is W24Si60, with its lowest 48 atoms held, in a cell of 1.24 nm² by 30 Å, with a dipole correction. Its k-mesh is 2×2 shifted for structures and 3×3 for energies, which are extrapolated from a Gaussian smearing of 0.2 eV. Each energy had a search for lower electronic states. rev-vdW-DF2's also tested for a magnet, and the other methods have spin only where it found one. In a bond or a structure the slab's atoms are marked (s) and the layer's (l), and z is from the slab's highest atom under the layer alone. Atoms count as bonded within 1.22 times the sum of their covalent radii plus 0.1 Å, and hollows of different stacking aren't told apart. Wavenumbers are with the slab held still, so by the reduced mass the stretch of a bond to one of its atoms is too low, by up to about half where that atom is much the lighter. The layer is held still too, so the stretch of a heavy atom's bond to one of its light atoms can be several times too low. The layer's copies are spectators, and whatever the equation names is added to them. Every structure has that same count, which stay whole on the slab but are arranged anew, and its energy is taken against the layer alone, as its own search arranged it, which needn't be the lowest way. What is added can squeeze the spectators into the rest of a small cell, which can cost more than on a wide face at this coverage. Only a metal atom that is added, bare or in a complex, may bond to spectators, and not if one of its ligands is their like. Any other bond to one counts as another species, and so as another step. Whether such a layer would form, or last at a process's temperature, isn't tested here.", "the_layer_alone_in_rev-vdW-DF2": {"copies_by_their_bonds": {"I to 1 Si": 6}}, "known_errors": ["Against 9 binding energies of H, O and small molecules on Ru, Rh and Ir, derived from measurements, the mean absolute error was 0.33 eV (29% of the mean size) in rev-vdW-DF2, 0.49 (43%) in r²SCAN+rVV10, 0.33 (29%) in optB88-vdW and 0.29 (25%) in RPBE. In rev-vdW-DF2, all of them were too strong. RPBE's error is mostly that of NH₃ and two alkanes, which it binds too weakly or not at all. In rev-vdW-DF2, 7 differences between them of over 0.2 eV (0.61 on average) were 25% off, and 100% had the right sign. So rev-vdW-DF2 missed our pass mark (0.2 eV and 25%, with differences under 50% off and 85% right in sign). Trends between faces are barely tested. No measured case had a halogen, a precursor or a large ligand, or was on Mo or a compound.", "In all 26 whole reactions that were checked against tabulated enthalpies (of metal halides, carbonyls and RuO₄), all four methods put the way from the gaseous precursor to the film too far uphill, by a mean 1.6 to 1.9 eV a molecule (47% to 57% of the mean size). Their spread doesn't show this error, and how it's shared among the steps is unknown.", "That check is of clean faces. Among spectators only two values were checked, water's binding among O on Ru and CO's barrier to burning among O on Rh (with 0.44 of a layer, against the measured 0.5), and the mean absolute error was 0.18 eV (20% of the mean size) in rev-vdW-DF2, 0.33 (37%) in r²SCAN+rVV10, 0.18 (21%) in optB88-vdW and 0.27 (30%) in RPBE. These are too few for a pass.", "A lower arrangement may exist. A fragment that is no step's reactant has seldom had such a start.", "Of 161 random states and tops on covered faces, a search twice as long from another seed found one lower by over 0.1 eV for 29 (18%), by 1.12 eV at most, and only a higher one for 25. It found one for 1 of the 2 that had none.", "In 14 random cases with no spin in the narrower cells, VASP's r²SCAN+rVV10 gave the saddles' heights over their two ends within 0.008 eV of this program's on average (1.0% of their mean size), and 0.04 eV at worst."], "search": "The learned potential PET-MAD relaxed 56 starts, and then 32 changes to the lowest. The starts brought the free molecule down onto the layer or into a hole in it, or took its poses from the clean face, so a lower form may lie behind a barrier. Some were set aside, as it broke up (2 starts). Another learned potential relaxed the lowest again. DFT relaxed 5 of the proposed structures.", "reaction": "WCl6(g) → WCl6*", "its_energy_eV": {"covered": {"rev-vdW-DF2": -0.48, "r²SCAN+rVV10": -0.61, "optB88-vdW": -0.63, "RPBE": 0.86, "range": "1.49 eV, 231% of their mean size (0.15 eV without RPBE)", "signs": "differ, but only by RPBE's"}, "clean": {"rev-vdW-DF2": -2.27, "r²SCAN+rVV10": -2.83, "optB88-vdW": -2.41, "RPBE": -1.3}}, "rise_from_the_clean_face_eV": {"rev-vdW-DF2": 1.78, "r²SCAN+rVV10": 2.21, "optB88-vdW": 1.79, "RPBE": 2.16, "range": "0.43 eV, 22% of their mean size (0.43 eV without RPBE)", "signs": "agree"}, "in_rev-vdW-DF2": {"bonded": "it lies clear of the slab", "bonded_on_the_clean_face": "Cl to 1 Si (×2)", "bonds_to_the_slab_Å": "none, and the nearest contact is 3.48 Å", "own_bonds_Å": {"W1–Cl2": 2.33, "W1–Cl3": 2.33, "W1–Cl4": 2.29, "W1–Cl5": 2.31, "W1–Cl6": 2.31, "W1–Cl7": 2.33}, "bader_charge_e": -0.39, "bader_charges_e": {"W1": 2.29, "Cl2": -0.46, "Cl3": -0.46, "Cl4": -0.41, "Cl5": -0.43, "Cl6": -0.43, "Cl7": -0.49}, "work_function_eV": {"the_layer_alone": 5.3, "with_it": 5.78}, "wavenumbers_cm-1": "15 17 25 28 42 55 100 102 110 160 165 166 185 188 189 296 303 335 337 342 375", "to_the_nearest_spectators_Å": ["Cl6–I(l) 3.52", "Cl2–I(l) 3.61", "Cl7–I(l) 3.63"], "structure_Å": "W1 0.00 0.00 5.09; Cl2 1.89 1.29 4.65; Cl3 -1.37 1.80 4.54; Cl4 0.07 0.68 7.28; Cl5 1.35 -1.82 5.53; Cl6 -1.86 -1.30 5.52; Cl7 -0.07 -0.63 2.85; I(l) -3.61 -1.27 2.47; I(l) 0.65 2.94 1.70; I(l) 3.40 -1.63 2.49"}, "notes": ["WCl6* is bound differently on the clean face (Cl to 1 Si (×2)), so the two faces' values are of unlike states."], "doubts": ["Some of these results are doubtful; see the notes after them."], "notes_on_the_results": {"doubts": ["In rev-vdW-DF2 1 of 5 starts of WCl6* on the clean face didn't stay as they were. The lowest of those became WCl5* + Cl*, 0.02 eV above the given state, which may be short-lived."]}, "run_times": ["a search for a fragment's layers with the learned potential PET-MAD (102 atoms): 2,948 s on 16 vCPUs (AMD EPYC).", "anneals by molecular dynamics, and relaxations with a learned potential, and not DFT (90 atoms): 122 s on one shared H100.", "relaxations with a learned potential, and not DFT, 2 runs (90 to 97 atoms): 1 to 2 s each on one shared H100.", "rev-vdW-DF2 relaxation of a slab in our DFT code, 9 runs (90 to 97 atoms): 93 to 1,335 s each on 16 vCPUs (AMD EPYC, Intel Xeon).", "rev-vdW-DF2 single point on a slab in our DFT code, with a search for lower electronic states, 5 runs (90 to 97 atoms): 22 to 735 s each on 16 vCPUs (AMD EPYC, Intel Xeon).", "a search for a fragment's poses with the learned potential PET-MAD (91 atoms): 1,088 s on 16 vCPUs (AMD EPYC).", "a search for a fragment's poses among spectators with the learned potential PET-MAD (97 atoms): 357 s on 16 vCPUs (Intel Xeon).", "r²SCAN+rVV10 single point on a slab in our DFT code, with a search for lower electronic states, 2 runs (90 to 97 atoms): 147 to 190 s each on 16 vCPUs (AMD EPYC).", "optB88-vdW single point on a slab in our DFT code, with a search for lower electronic states, 2 runs (90 to 97 atoms): 39 to 42 s each on 16 vCPUs (AMD EPYC).", "RPBE single point on a slab in our DFT code, with a search for lower electronic states, 2 runs (90 to 97 atoms): 46 to 70 s each on 16 vCPUs (AMD EPYC, Intel Xeon).", "rev-vdW-DF2 force constants of an adsorbate by finite differences in our DFT code, 2 runs (97 atoms): 225 to 521 s each on 16 vCPUs (AMD EPYC, Intel Xeon)."]}